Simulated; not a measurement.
{"molecule": "MoCpMe(CO)", "what": "How carbonyl(cyclopentadienyl)(methyl)molybdenum ionises, takes up an electron and breaks into ions, in the gas", "formula": "C7H8MoO", "ligands": {"Cp": "cyclopentadienyl", "Me": "methyl", "CO": "carbonyl"}, "about": "Each species is calculated as one molecule in vacuum, in its lowest form found. Molecules are chosen to fill series, and some have never been made.", "series": ["The ions of MCpMe(CO), in the gas", "The ions of MoCp(CO)X, in the gas", "The ions of MoCpMe(CO)ₙ, in the gas", "Ions by the loss of Cp from MCpMe(CO), in the gas", "Ions by the loss of Cp from MoCp(CO)X, in the gas", "Ions by the loss of Cp from MoCpMe(CO)ₙ, in the gas", "Ions by the loss of Me from MCpMe(CO), in the gas", "Ions by the loss of X from MoCp(CO)X, in the gas", "Ions by the loss of Me from MoCpMe(CO)ₙ, in the gas", "Ions by the loss of CO from MCpMe(CO), in the gas", "Ions by the loss of CO from MoCp(CO)X, in the gas", "Ions by the loss of CO from MoCpMe(CO)ₙ, in the gas"], "method": {"program": "PySCF 2.15.1, with density fitting. Our own code converges most of its orbitals, by direct minimisation, moves the atoms, and does some of its sums in a faster order.", "structures": "Relaxed in ωB97X-D3(BJ) and def2-TZVP (def2-SVP on C and H past 12 atoms), with core potentials beyond Kr, and with diffuse s and p functions for an anion. Differences of its forces gave the harmonic vibrations. Hirshfeld's charges and spins rest on spherical, spin-restricted Hartree–Fock atoms in their ground configurations, with fractional fillings.", "search": "A neutral's shapes, conformers and spins were searched with the learned potential OrbMol-v2, and then with DFT. Each ion was relaxed in its likely spins, first in def2-SVP, from the neutral's structure, from forms that the potential proposed and, with up to 8 atoms, from stretched and bent ones. It's the lowest form that any start reached, even if its bonds changed. Other isomers weren't searched for, and may lie lower.", "energies": "Differences of single points on those structures, with all electrons and scalar relativity (X2C), in x2c-TZVPPall with diffuse s, p and d functions (on H, x2c-TZVPall with a diffuse s). Each electronic state is the lowest found in ωB97X-D3(BJ), and the other methods start from it. Open shells are unrestricted, and so is a singlet where that was found to lower it. The main method is ωB97M-V, whose VV10 term is added after convergence, and B2GP-PLYP is a double hybrid. Each species has the spin that is lowest in ωB97M-V, unless all three other functionals put another lower. PBE0, and r²SCAN more so, tend to spread a hole or an extra electron too widely, which makes such ions too stable. An anion counts only if it holds its electron, in ωB97M-V and at its own structure, since the energy of one that doesn't depends on the basis.", "CCSD(T)": "On BHandHLYP's determinant of the same state, in x2c-QZVPPall with diffuse s to f functions (on H, x2c-TZVPPall with diffuse s and p). The empty orbitals are cut to the natural ones with fillings over about 10⁻⁴, and MP2 adds the rest. The valence is correlated, with the outer core of groups 1 to 12 and the filled d shell of groups 13 and 14. It isn't extrapolated to a complete basis.", "shared_terms": "Every method's value includes the same spin–orbit shift, from two-component X2C with Boettger's screening, in a split-valence basis, with 30% exact and 70% non-collinear Slater exchange, whose spin part is scaled where a transition metal's spin would otherwise change. In tests that scaling itself lowered a state by up to 0.14 eV (2% of an ionisation energy), and which states had it isn't recorded. The shift can also miss much of a degenerate level's lowering, which matters most in small radicals of heavy metals. Adiabatic values and thresholds are for 0 K, with the same unscaled zero-point energies. Vertical ones have none. An affinity is positive where the anion lies below the neutral.", "neutrals_whose_search_was_refined_in_PBE0-D3(BJ)_in_dft": ["Cp", "CH3", "CO"]}, "checks_against_measurements": ["On 24 measured vertical ionisation energies of transition metals' compounds (d⁰ and d¹⁰ halides and oxides, metallocenes and two carbonyls), ωB97M-V is off by a mean of 0.22 eV (2.3%), which passes the limit of 5% that was set beforehand, as do its trends. It had no case like this one, so this counts as unchecked.", "On 23 measured adiabatic ionisation energies of transition metals' compounds (small oxides, carbonyls, Cp compounds and three monofluorides), ωB97M-V is off by a mean of 0.22 eV (2.9%), which passes the limit of 5% that was set beforehand, as do its trends. It had no case like this one, so this counts as unchecked.", "On 36 measured adiabatic electron affinities of transition metals' compounds (mostly oxides and carbonyls, with only two halides), ωB97M-V is off by a mean of 0.20 eV (9.8%), which passes the limit of 12% that was set beforehand, as do its trends. It had no case like this one, so this counts as unchecked.", "On 14 measured vertical detachment energies (two thirds of them of metal halides' closed-shell anions), ωB97M-V is off by a mean of 0.13 eV (2.7%), but that is too few to judge. It gave no value for 1 more. Its mean signed error is -2.0%, and its largest is 0.22 eV. Its differences between related molecules are 17% off, and 5 of the 5 that are clearly not zero have the right sign. The other methods' mean errors are PBE0-D3(BJ) 11.1% on 14, r²SCAN-D4 15.0% on 14, B2GP-PLYP-D3(BJ) 5.4% on 14, CCSD(T) 1.2% on 14.", "On 16 measured thresholds of dissociative ionisation (of halomethanes, three hydrides and three carbonyls), ωB97M-V is off by a mean of 0.25 eV (2.1%), which passes the limit of 3% that was set beforehand, as do its trends. It had no case like this one, so this counts as unchecked.", "Vertical affinities and the other thresholds have no check of their own."], "check_of_the_search": "120 of these molecules, of up to 25 atoms, were drawn at random and calculated again from other starts, with twice the search. Of 63 main-group ones, 59 kept their ionisation energies and adiabatic affinity within 0.05 eV (about 0.5% of an ionisation energy), and in 1 a value changed by over 0.2 eV or only one search found the ion. Of 57 with a transition metal, 54 kept their ionisation energies and adiabatic affinity within 0.05 eV (about 0.5% of an ionisation energy), and in none a value changed by over 0.2 eV or only one search found the ion.", "check_in_a_second_code": "Psi4 1.11 repeated ωB97M-V's single points for 56 small molecules drawn at random, from its own first guess and with no search for the electronic state. Of 99 adiabatic ionisation energies and affinities, 88 agree within 0.02 eV (about 0.2% of an ionisation energy, or 1% of an affinity), and 9 differ by over 0.1 eV. In 8 of those Psi4's total energies are the higher, as they would be if it stopped in a higher state. The median difference is 0.3 meV. ", "doubts": ["Some of these results are doubtful; see the notes after them."], "ionisation": {"vertical_ionisation_energy": {"eV": {"ωB97M-V": 7.0, "PBE0-D3(BJ)": 6.97, "r²SCAN-D4": 6.99, "B2GP-PLYP-D3(BJ)": 7.08, "CCSD(T)": 7.06}, "agreement": "They agree on its sign, and span 0.11 eV (2% of ωB97M-V's).", "of_which_eV": {"spin–orbit": 0.0}}, "adiabatic_ionisation_energy": {"eV": {"ωB97M-V": 6.21, "PBE0-D3(BJ)": 6.23, "r²SCAN-D4": 6.29, "B2GP-PLYP-D3(BJ)": 6.14, "CCSD(T)": 6.2}, "agreement": "They agree on its sign, and span 0.15 eV (2% of ωB97M-V's).", "of_which_eV": {"zero-point": 0.06, "spin–orbit": 0.0}}, "the_orbital_that_is_emptied_in_ωB97M-V": {"percent_on": {"Mo 4d": 69, "C 2p": 19, "O 2p": 10}, "rms_radius_Å": 1.7, "without_that_electron_it_is_a": "quartet"}}, "attachment": {"vertical_electron_affinity": {"eV": {"ωB97M-V": 0.99, "PBE0-D3(BJ)": 1.01, "r²SCAN-D4": 1.01, "B2GP-PLYP-D3(BJ)": 1.25}, "agreement": "They agree on its sign, and span 0.26 eV (26% of ωB97M-V's).", "no_value": {"CCSD(T)": "Its run crashed, or ran out of time or memory."}, "of_which_eV": {"spin–orbit": 0.0}}, "adiabatic_electron_affinity": {"eV": {"ωB97M-V": 1.18, "PBE0-D3(BJ)": 1.23, "r²SCAN-D4": 1.23, "B2GP-PLYP-D3(BJ)": 1.48, "CCSD(T)": 1.41}, "agreement": "They agree on its sign, and span 0.30 eV (25% of ωB97M-V's).", "of_which_eV": {"zero-point": -0.01, "spin–orbit": 0.0}}, "anion's_vertical_detachment_energy": {"eV": {"ωB97M-V": 1.49, "PBE0-D3(BJ)": 1.48, "r²SCAN-D4": 1.47, "B2GP-PLYP-D3(BJ)": 1.73, "CCSD(T)": 1.67}, "agreement": "They agree on its sign, and span 0.26 eV (17% of ωB97M-V's).", "of_which_eV": {"spin–orbit": 0.0}}, "the_ion's_relaxation_from_the_neutral's_structure_in_ωB97M-V_eV": -0.2, "the_extra_electron's_orbital_in_the_relaxed_anion_in_ωB97M-V": {"percent_on": {"Mo 4d": 65, "C 2p": 16, "O 2p": 13}, "rms_radius_Å": 1.8, "without_that_electron_it_is_a": "triplet"}}, "breaking": {"a_threshold_is": "The least energy that an electron has to bring, for two parts at rest in their lowest forms. An ion can appear later than that, since no barrier or rate of breaking is calculated, and attachment happens only at the molecule's resonances, which aren't calculated either. A negative threshold means that the step gives out energy. To break a bond into neutrals or an ion pair, an electron usually has to excite the molecule first, which can take several eV more than the energy given. Only the breaks that are listed were calculated, and another, such as one within a ligand or the loss of H2 or HX, may need less.", "breaks": [{"parts": [{"species": "MoMe(CO)", "name": "carbonyl(methyl)molybdenum", "spins": {"MoMe(CO)": "sextet", "MoMe(CO)⁺": "quintet", "MoMe(CO)⁻": "quintet"}, "in_ωB97M-V_eV": {"adiabatic ionisation energy": 6.79, "adiabatic electron affinity": 0.8}}, {"species": "Cp", "name": "cyclopentadienyl radical", "spins": {"Cp": "doublet", "Cp⁺": "triplet", "Cp⁻": "singlet"}, "in_ωB97M-V_eV": {"adiabatic ionisation energy": 8.32, "adiabatic electron affinity": 1.78}}], "thresholds": [{"bond dissociation energy at 0 K": "MoCpMe(CO) → MoMe(CO) + Cp", "eV": {"ωB97M-V": 3.89, "PBE0-D3(BJ)": 3.83, "r²SCAN-D4": 3.81, "B2GP-PLYP-D3(BJ)": 4.22, "CCSD(T)": 4.08}, "agreement": "They agree on its sign, and span 0.41 eV (11% of ωB97M-V's).", "of_which_eV": {"zero-point": -0.2, "spin–orbit": 0.0}}, {"dissociative ionisation": "e⁻ + MoCpMe(CO) → MoMe(CO)⁺ + Cp + 2 e⁻", "eV": {"ωB97M-V": 10.68, "PBE0-D3(BJ)": 10.72, "r²SCAN-D4": 10.76, "B2GP-PLYP-D3(BJ)": 11.03, "CCSD(T)": 10.98}, "agreement": "They agree on its sign, and span 0.35 eV (3% of ωB97M-V's).", "of_which_eV": {"zero-point": -0.17, "spin–orbit": 0.0}, "dissociation_energy_of_MoCpMe(CO)⁺_into_these_in_ωB97M-V_eV": 4.47}, {"dissociative ionisation": "e⁻ + MoCpMe(CO) → MoMe(CO) + Cp⁺ + 2 e⁻", "eV": {"ωB97M-V": 12.21, "PBE0-D3(BJ)": 12.07, "r²SCAN-D4": 12.01, "B2GP-PLYP-D3(BJ)": 12.41, "CCSD(T)": 12.47}, "agreement": "They agree on its sign, and span 0.46 eV (4% of ωB97M-V's).", "of_which_eV": {"zero-point": -0.12, "spin–orbit": 0.0}, "dissociation_energy_of_MoCpMe(CO)⁺_into_these_in_ωB97M-V_eV": 6.0}, {"dissociative attachment": "e⁻ + MoCpMe(CO) → MoMe(CO)⁻ + Cp", "eV": {"ωB97M-V": 3.09, "PBE0-D3(BJ)": 2.89, "r²SCAN-D4": 2.84, "B2GP-PLYP-D3(BJ)": 3.42, "CCSD(T)": 3.09}, "agreement": "They agree on its sign, and span 0.58 eV (19% of ωB97M-V's).", "of_which_eV": {"zero-point": -0.23, "spin–orbit": 0.0}, "dissociation_energy_of_MoCpMe(CO)⁻_into_these_in_ωB97M-V_eV": 4.27}, {"dissociative attachment": "e⁻ + MoCpMe(CO) → MoMe(CO) + Cp⁻", "eV": {"ωB97M-V": 2.11, "PBE0-D3(BJ)": 2.1, "r²SCAN-D4": 2.12, "B2GP-PLYP-D3(BJ)": 2.39, "CCSD(T)": 2.26}, "agreement": "They agree on its sign, and span 0.29 eV (14% of ωB97M-V's).", "of_which_eV": {"zero-point": -0.2, "spin–orbit": 0.0}, "dissociation_energy_of_MoCpMe(CO)⁻_into_these_in_ωB97M-V_eV": 3.29}, {"ion pair": "e⁻ + MoCpMe(CO) → MoMe(CO)⁺ + Cp⁻ + e⁻", "eV": {"ωB97M-V": 8.9, "PBE0-D3(BJ)": 8.99, "r²SCAN-D4": 9.07, "B2GP-PLYP-D3(BJ)": 9.19, "CCSD(T)": 9.17}, "agreement": "They agree on its sign, and span 0.29 eV (3% of ωB97M-V's).", "of_which_eV": {"zero-point": -0.17, "spin–orbit": 0.0}}]}, {"parts": [{"species": "MoCp(CO)", "name": "carbonyl(cyclopentadienyl)molybdenum", "spins": {"MoCp(CO)": "doublet", "MoCp(CO)⁺": "triplet", "MoCp(CO)⁻": "quintet"}, "in_ωB97M-V_eV": {"adiabatic ionisation energy": 6.35, "adiabatic electron affinity": 0.77}}, {"species": "CH3", "name": "methyl radical", "spins": {"CH3": "doublet", "CH3⁺": "singlet", "CH3⁻": "singlet"}, "in_ωB97M-V_eV": {"adiabatic ionisation energy": 9.74, "adiabatic electron affinity": 0.05}}], "thresholds": [{"bond dissociation energy at 0 K": "MoCpMe(CO) → MoCp(CO) + CH3", "eV": {"ωB97M-V": 2.47, "PBE0-D3(BJ)": 2.39, "r²SCAN-D4": 2.38, "B2GP-PLYP-D3(BJ)": 2.31, "CCSD(T)": 2.4}, "agreement": "They agree on its sign, and span 0.16 eV (6% of ωB97M-V's).", "of_which_eV": {"zero-point": -0.11, "spin–orbit": -0.01}}, {"dissociative ionisation": "e⁻ + MoCpMe(CO) → MoCp(CO)⁺ + CH3 + 2 e⁻", "eV": {"ωB97M-V": 8.82, "PBE0-D3(BJ)": 8.8, "r²SCAN-D4": 8.83, "B2GP-PLYP-D3(BJ)": 8.79, "CCSD(T)": 8.9}, "agreement": "They agree on its sign, and span 0.11 eV (1% of ωB97M-V's).", "of_which_eV": {"zero-point": -0.1, "spin–orbit": 0.0}, "dissociation_energy_of_MoCpMe(CO)⁺_into_these_in_ωB97M-V_eV": 2.62}, {"dissociative ionisation": "e⁻ + MoCpMe(CO) → MoCp(CO) + CH3⁺ + 2 e⁻", "eV": {"ωB97M-V": 12.2, "PBE0-D3(BJ)": 12.38, "r²SCAN-D4": 12.53, "B2GP-PLYP-D3(BJ)": 12.08, "CCSD(T)": 12.21}, "agreement": "They agree on its sign, and span 0.45 eV (4% of ωB97M-V's).", "of_which_eV": {"zero-point": -0.07, "spin–orbit": -0.01}, "dissociation_energy_of_MoCpMe(CO)⁺_into_these_in_ωB97M-V_eV": 6.0}, {"dissociative attachment": "e⁻ + MoCpMe(CO) → MoCp(CO)⁻ + CH3", "eV": {"ωB97M-V": 1.7, "PBE0-D3(BJ)": 1.61, "r²SCAN-D4": 1.47, "B2GP-PLYP-D3(BJ)": 1.67, "CCSD(T)": 1.6}, "agreement": "They agree on its sign, and span 0.23 eV (14% of ωB97M-V's).", "of_which_eV": {"zero-point": -0.17, "spin–orbit": 0.0}, "dissociation_energy_of_MoCpMe(CO)⁻_into_these_in_ωB97M-V_eV": 2.88}, {"dissociative attachment": "e⁻ + MoCpMe(CO) → MoCp(CO) + CH3⁻", "eV": {"ωB97M-V": 2.42, "PBE0-D3(BJ)": 2.46, "r²SCAN-D4": 2.51, "B2GP-PLYP-D3(BJ)": 2.36, "CCSD(T)": 2.35}, "agreement": "They agree on its sign, and span 0.16 eV (7% of ωB97M-V's).", "of_which_eV": {"zero-point": -0.14, "spin–orbit": -0.01}, "dissociation_energy_of_MoCpMe(CO)⁻_into_these_in_ωB97M-V_eV": 3.6}, {"ion pair": "e⁻ + MoCpMe(CO) → MoCp(CO)⁺ + CH3⁻ + e⁻", "eV": {"ωB97M-V": 8.77, "PBE0-D3(BJ)": 8.87, "r²SCAN-D4": 8.96, "B2GP-PLYP-D3(BJ)": 8.84, "CCSD(T)": 8.85}, "agreement": "They agree on its sign, and span 0.19 eV (2% of ωB97M-V's).", "of_which_eV": {"zero-point": -0.13, "spin–orbit": 0.0}}]}, {"parts": [{"species": "MoCpMe", "name": "(cyclopentadienyl)(methyl)molybdenum", "spins": {"MoCpMe": "triplet", "MoCpMe⁺": "quartet", "MoCpMe⁻": "doublet"}, "in_ωB97M-V_eV": {"adiabatic ionisation energy": 6.16}}, {"species": "CO", "name": "carbon monoxide", "spins": {"CO": "singlet", "CO⁺": "doublet"}, "in_ωB97M-V_eV": {"adiabatic ionisation energy": 14.21}, "notes": ["No form of CO⁻ was found that holds its electron and lies less than 1 eV above CO, in ωB97X-D3(BJ) and without zero-point energy."]}], "thresholds": [{"bond dissociation energy at 0 K": "MoCpMe(CO) → MoCpMe + CO", "eV": {"ωB97M-V": 1.48, "PBE0-D3(BJ)": 1.75, "r²SCAN-D4": 1.94, "B2GP-PLYP-D3(BJ)": 1.67}, "of_which_eV": {"zero-point": -0.11, "spin–orbit": 0.0}}, {"dissociative ionisation": "e⁻ + MoCpMe(CO) → MoCpMe⁺ + CO + 2 e⁻", "eV": {"ωB97M-V": 7.63, "PBE0-D3(BJ)": 7.81, "r²SCAN-D4": 8.0, "B2GP-PLYP-D3(BJ)": 7.85, "CCSD(T)": 7.77}, "agreement": "They agree on its sign, and span 0.37 eV (5% of ωB97M-V's).", "of_which_eV": {"zero-point": -0.07, "spin–orbit": 0.0}, "dissociation_energy_of_MoCpMe(CO)⁺_into_these_in_ωB97M-V_eV": 1.43}, {"dissociative ionisation": "e⁻ + MoCpMe(CO) → MoCpMe + CO⁺ + 2 e⁻", "eV": {"ωB97M-V": 15.69, "PBE0-D3(BJ)": 15.73, "r²SCAN-D4": 15.77, "B2GP-PLYP-D3(BJ)": 15.69, "CCSD(T)": 15.52}, "agreement": "They agree on its sign, and span 0.25 eV (2% of ωB97M-V's).", "of_which_eV": {"zero-point": -0.11, "spin–orbit": 0.0}, "dissociation_energy_of_MoCpMe(CO)⁺_into_these_in_ωB97M-V_eV": 9.48}, {"dissociative attachment": "e⁻ + MoCpMe(CO) → MoCpMe⁻ + CO", "of_which_eV": {"zero-point": -0.03, "spin–orbit": 0.0}, "dissociation_energy_of_MoCpMe(CO)⁻_into_these_in_ωB97M-V_eV": 2.14}, {"ion pair": "e⁻ + MoCpMe(CO) → MoCpMe⁻ + CO⁺ + e⁻", "eV": {"ωB97M-V": 15.17, "PBE0-D3(BJ)": 15.36, "r²SCAN-D4": 15.35, "B2GP-PLYP-D3(BJ)": 15.05, "CCSD(T)": 14.85}, "agreement": "They agree on its sign, and span 0.51 eV (3% of ωB97M-V's).", "of_which_eV": {"zero-point": -0.03, "spin–orbit": 0.0}}]}], "notes": ["In ωB97M-V the lowest dissociative ionisation here is e⁻ + MoCpMe(CO) → MoCpMe⁺ + CO + 2 e⁻, at 7.63 eV. It's the lowest in the other methods too.", "In ωB97M-V the lowest dissociative attachment here is e⁻ + MoCpMe(CO) → MoCpMe⁻ + CO, at 0.96 eV. Another is lower in r²SCAN-D4."]}, "structures": [{"species": "MoCpMe(CO)", "spin": "triplet", "⟨S²⟩_in_ωB97M-V": 2.02, "spins_relaxed": ["singlet", "triplet", "quintet"], "electronic_energies_of_other_low_spins_over_this_one_eV": {"singlet": {"ωB97M-V": 0.11, "PBE0-D3(BJ)": 0.16, "r²SCAN-D4": 0.21, "B2GP-PLYP-D3(BJ)": -0.05}, "quintet": {"ωB97M-V": 0.3, "PBE0-D3(BJ)": 0.27, "r²SCAN-D4": 0.34, "B2GP-PLYP-D3(BJ)": 0.43}}, "starts_relaxed": {"by the learned potential": 126, "by DFT": 5}, "in_ωB97X-D3(BJ)": {"parts": [{"part": "Mo", "count": 1, "Hirshfeld_charge_e": 0.45, "Hirshfeld_spin": 1.57}, {"part": "Cp", "count": 1, "distances_Å": {"Mo–C": [2.251, 2.267, 2.325, 2.352, 2.36]}, "Hirshfeld_charge_e": -0.05, "Hirshfeld_spin": 0.16}, {"part": "Me", "count": 1, "distances_Å": {"Mo–C": 2.136}, "Hirshfeld_charge_e": -0.25, "Hirshfeld_spin": 0.08}, {"part": "CO", "count": 1, "distances_Å": {"Mo–C": 1.982}, "Hirshfeld_charge_e": -0.15, "Hirshfeld_spin": 0.19}], "angles_degrees": {"C–Mo–C": [105], "C–Mo–Cp": [114, 139]}, "zero_point_energy_eV": 3.448, "atoms_Å": "Mo 0.000 0.000 0.000; C -0.900 -1.818 1.136; C -0.157 -1.061 2.094; C -0.749 0.217 2.227; C -1.835 0.298 1.298; C -1.929 -0.973 0.633; H -0.701 -2.847 0.838; H 0.721 -1.413 2.637; H -0.415 1.010 2.896; H -2.521 1.136 1.179; H -2.672 -1.243 -0.118; C 0.592 -0.607 -1.961; H 0.352 0.109 -2.766; H 0.255 -1.610 -2.279; H 1.704 -0.637 -1.900; C 0.357 1.948 0.066; O 0.434 3.084 0.255"}}, {"species": "MoCpMe(CO)⁺", "spin": "doublet", "⟨S²⟩_in_ωB97M-V": 0.76, "spins_relaxed": ["doublet", "quartet"], "electronic_energies_of_other_low_spins_over_this_one_eV": {"quartet": {"ωB97M-V": 0.43, "PBE0-D3(BJ)": 0.47, "r²SCAN-D4": 0.51, "B2GP-PLYP-D3(BJ)": 0.62}}, "starts_relaxed": {"by the learned potential": 48, "by DFT": 5}, "in_ωB97X-D3(BJ)": {"parts": [{"part": "Mo", "count": 1, "Hirshfeld_charge_e": 0.59, "Hirshfeld_spin": 0.88}, {"part": "Cp", "count": 1, "distances_Å": {"Mo–C": [2.235, 2.236, 2.281, 2.282, 2.32]}, "Hirshfeld_charge_e": 0.27, "Hirshfeld_spin": 0.09}, {"part": "Me", "count": 1, "distances_Å": {"Mo–C": 2.015}, "Hirshfeld_charge_e": 0.07, "Hirshfeld_spin": 0.01}, {"part": "CO", "count": 1, "distances_Å": {"Mo–C": 1.998}, "Hirshfeld_charge_e": 0.06, "Hirshfeld_spin": 0.02}], "angles_degrees": {"C–Mo–C": [79], "C–Mo–Cp": [107, 175]}, "zero_point_energy_eV": 3.508, "atoms_Å": "Mo 0.000 0.000 0.000; C 0.108 -0.634 2.189; C -0.454 0.672 2.083; C -1.695 0.554 1.347; C -1.869 -0.823 1.017; C -0.768 -1.550 1.545; H 1.051 -0.886 2.679; H -0.059 1.577 2.545; H -2.410 1.353 1.150; H -2.703 -1.244 0.453; H -0.601 -2.624 1.436; C 1.009 0.185 -1.735; H 1.378 0.902 -2.474; H 0.283 -0.537 -2.200; H 1.857 -0.391 -1.272; C -0.028 1.981 -0.265; O -0.064 3.109 -0.382"}}, {"species": "MoCpMe(CO)⁻", "spin": "doublet", "⟨S²⟩_in_ωB97M-V": 0.76, "spins_relaxed": ["doublet", "quartet", "sextet"], "electronic_energies_of_other_low_spins_over_this_one_eV": {"quartet": {"ωB97M-V": 0.31, "PBE0-D3(BJ)": 0.37, "r²SCAN-D4": 0.41, "B2GP-PLYP-D3(BJ)": 0.64}}, "starts_relaxed": {"by the learned potential": 52, "by DFT": 5}, "in_ωB97X-D3(BJ)": {"parts": [{"part": "Mo", "count": 1, "Hirshfeld_charge_e": 0.32, "Hirshfeld_spin": 0.86}, {"part": "Cp", "count": 1, "distances_Å": {"Mo–C": [2.319, 2.334, 2.372, 2.39, 2.424]}, "Hirshfeld_charge_e": -0.43, "Hirshfeld_spin": 0.12}, {"part": "Me", "count": 1, "distances_Å": {"Mo–C": 2.207}, "Hirshfeld_charge_e": -0.4, "Hirshfeld_spin": 0.02}, {"part": "CO", "count": 1, "distances_Å": {"Mo–C": 1.883}, "Hirshfeld_charge_e": -0.49, "Hirshfeld_spin": -0.01}], "angles_degrees": {"C–Mo–C": [102], "C–Mo–Cp": [123, 134]}, "zero_point_energy_eV": 3.456, "atoms_Å": "Mo 0.000 0.000 0.000; C -0.250 -1.185 2.060; C -1.009 0.015 2.147; C -2.021 -0.040 1.136; C -1.885 -1.298 0.459; C -0.815 -2.026 1.051; H 0.611 -1.433 2.684; H -0.843 0.835 2.845; H -2.791 0.710 0.958; H -2.513 -1.646 -0.363; H -0.462 -3.016 0.759; C 0.980 -0.661 -1.864; H 0.858 -0.017 -2.756; H 0.813 -1.714 -2.175; H 2.061 -0.577 -1.593; C 0.202 1.869 -0.097; O 0.222 3.059 -0.021"}}], "notes_on_the_results": {"doubts": ["CCSD(T) is unsure, since its triples move it by 0.77 eV for e⁻ + MoCpMe(CO) → MoMe(CO) + Cp⁺ + 2 e⁻ (and over 0.6 eV for 2 more thresholds).", "The methods disagree on the spin of MoCpMe(CO): the singlet is lower in B2GP-PLYP-D3(BJ), by up to 0.05 eV. The relaxed MoCpMe(CO) is taken as the triplet in every method.", "The methods disagree on the spin of MoMe(CO)⁻: the triplet is lower in r²SCAN-D4 and B2GP-PLYP-D3(BJ), by up to 0.07 eV. The relaxed MoMe(CO)⁻ is taken as the quintet in every method.", "The methods disagree on the spin of MoMe(CO)⁻: the singlet is lower in B2GP-PLYP-D3(BJ), by up to 0.27 eV. The relaxed MoMe(CO)⁻ is taken as the quintet in every method.", "The sextet of MoCp(CO) lies too close to its doublet to be sure of its spin.", "In the reference determinant of B2GP-PLYP-D3(BJ), MoCp(CO) is a mixture of spins (⟨S²⟩ is 0.91, against 0.75 for a pure doublet), which makes B2GP-PLYP-D3(BJ) less sure.", "The triplet of MoCp(CO)⁻ lies too close to its quintet to be sure of its spin.", "The methods disagree on the spin of MoCp(CO)⁻: the singlet is lower in B2GP-PLYP-D3(BJ), by up to 0.10 eV. The relaxed MoCp(CO)⁻ is taken as the quintet in every method."]}, "run_times": ["search over shapes, conformers and spins, with the learned potential OrbMol-v2, 4 runs (7 to 17 atoms): 67 to 210 s each on 4 vCPUs (AMD EPYC).", "ωB97X-D3(BJ) relaxations of a neutral species, with its vibrations, and its single points in four functionals and with spin–orbit coupling, and its ions at that structure, its Hartree–Fock orbitals and its dipole in small fields, in PySCF, 3 runs (13 to 17 atoms): 2,011 to 3,905 s each on 8 vCPUs (AMD EPYC, Intel Xeon).", "CCSD(T) in a quadruple-zeta basis, in PySCF, 10 runs (13 to 17 atoms): 1,847 to 13,081 s each on 32 vCPUs (AMD EPYC, Intel Xeon).", "CCSD(T) in a quadruple-zeta basis, in PySCF, with no result as it ran out of memory, 2 runs: 3,770 to 11,805 s each on 32 vCPUs (AMD EPYC, Intel Xeon).", "CCSD(T) in a quadruple-zeta basis, in PySCF, with no result as it passed its time limit: 21,604 s on 60 vCPUs (AMD EPYC).", "search over the ions' shapes, conformers and spins, with the learned potential OrbMol-v2, 6 runs (4 to 17 atoms): 24 to 207 s each on 4 vCPUs (AMD EPYC, Intel Xeon).", "ωB97X-D3(BJ) relaxations of a cation, with its vibrations, and its single points in four functionals and with spin–orbit coupling, in PySCF, 3 runs (13 to 17 atoms): 1,151 to 2,545 s each on 8 vCPUs (AMD EPYC).", "ωB97X-D3(BJ) relaxations of an anion, with its vibrations, and its single points in four functionals and with spin–orbit coupling, in PySCF, 3 runs (13 to 17 atoms): 2,039 to 3,278 s each on 8 vCPUs (AMD EPYC, Intel Xeon).", "CCSD(T) in a quadruple-zeta basis, in PySCF (17 atoms): 13,869 s on 60 vCPUs (AMD EPYC).", "ωB97X-D3(BJ) relaxations of a neutral species, with its vibrations, and its single points in four functionals and with spin–orbit coupling, and its ions at that structure, its Hartree–Fock orbitals and its dipole in small fields, in PySCF, 4 runs (2 to 10 atoms): 21 to 1,445 s each on 4 vCPUs (AMD EPYC).", "CCSD(T) in a quadruple-zeta basis, in PySCF, 9 runs (7 to 10 atoms): 145 to 774 s each on 8 vCPUs (AMD EPYC, Intel Xeon).", "ωB97X-D3(BJ) relaxations of a cation, with its vibrations, and its single points in four functionals and with spin–orbit coupling, in PySCF, 4 runs (2 to 10 atoms): 17 to 1,407 s each on 4 vCPUs (AMD EPYC).", "ωB97X-D3(BJ) relaxations of an anion, with its vibrations, and its single points in four functionals and with spin–orbit coupling, in PySCF, 3 runs (4 to 10 atoms): 29 to 1,877 s each on 4 vCPUs (AMD EPYC).", "CCSD(T) in a quadruple-zeta basis, in PySCF, 5 runs (2 to 4 atoms): 7 to 14 s each on 4 vCPUs (AMD EPYC).", "CCSD(T) in a quadruple-zeta basis, in PySCF, 6 runs (15 atoms): 3,015 to 9,185 s each on 16 vCPUs (AMD EPYC).", "ωB97X-D3(BJ) relaxations of an anion, in PySCF (2 atoms): 14 s on 4 vCPUs (AMD EPYC)."]}